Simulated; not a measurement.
{"formula": "PtB", "space_group": "P-1", "property": "electric field gradients and quadrupole couplings", "method": {"name": "r²SCAN", "program": "dft", "known_error": "These runs use's own PAW data, which differ from the ground state's."}, "notes": ["The gradients are for atoms at rest. Vzz is the tensor's principal value of largest size. A coupling is the size of eQVzz/h, for the isotope's tabulated quadrupole moment Q (Stone, IAEA, INDC(NDS)-0833, 2021).", "Spin–orbit coupling is left out, which can move the gradients at and beside Pt. In our tests it moved some heavy elements' by next to nothing, and Bi's in Bi₂Se₃ by over half.", "We haven't compared a gradient at Pt with measurement, so the known error doesn't cover it."], "caution": "Some of these results are doubtful; see the notes after them.", "values": {"sites": {"Pt": {"Vzz_1e21_V_per_m2": 46.4, "asymmetry": 0.27, "Vzz_axis": "towards a neighbouring B"}, "B": {"Vzz_1e21_V_per_m2": 0.81, "asymmetry": 0.8, "isotope": "11B", "quadrupole_coupling_size_MHz": 0.791, "highest_NQR_line_MHz": 0.436}}}, "structure": {"cell": {"a": 3.36, "b": 3.521, "c": 4.315, "alpha": 91.05, "beta": 105.99, "gamma": 105.72}, "sites": [["Pt", "2i", 0.1881, 0.217, 0.2902], ["B", "2i", 0.2428, 0.4025, 0.8163]], "relaxed_in": "r²SCAN", "starting_structure": "a calculated one from the Alexandria database"}, "ground_state": {"method": "r²SCAN", "program": "dft", "energy_above_hull_meV_per_atom": 62, "magnetic_order": "none"}, "notes_on_the_results": {"notes": ["By Löwdin's projections in the DFT code, Pt's d orbitals hold 8.70 electrons, and dxy + dx²−y² − (dxz + dyz)/2 − dz² is −0.16, with z along the axis of Vzz. These counts move charge from anions to cations, so they compare only between sites with like neighbours, and to about 0.03 electron. A positive imbalance makes Vzz more positive, but uneven p orbitals, which aren't counted, often outweigh it.", "The gradient at Pt is what is left of large parts that cancel.", "At B, a coarser mesh of k-points may change the gradient by up to a quarter, or by 0.04 × 10²¹ V/m² where it is small.", "The remaining notes are on the crystal's structure and ground state.", "Another structure of this formula, one from OQMD in space group P-3m1, lies 53 meV per atom below the crystal."]}, "run_times": {"this_property": ["r²SCAN single point with electric field gradients (4 atoms, 23,232 k-points): 5.2 min on 16 vCPUs (Intel Xeon).", "r²SCAN single point with electric field gradients on a coarser k-mesh as a check (4 atoms, 8,832 k-points): 2.2 min on 4 vCPUs (Intel Xeon).", "r²SCAN single point (4 atoms, 4,940 k-points): 40 s on 16 vCPUs (Intel Xeon).", "Together these used 1.7 vCPU-hours."]}}